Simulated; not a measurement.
{"film": "amorphous Ga–Zn oxide (Ga:Zn = 1:2)", "defect": "one added H", "method": "Plane-wave PAW DFT in VASP 6.6.1, with the potentials In_d, Ga_d_GW, Zn, O and H, at 450 eV, in a periodic amorphous cell of about 72 metal atoms, made self-consistent at the one k-point (¼, ¼, ¼). Each run begins with a rough one in PBEsol, which in a charged cell gives a BRMIX warning, as it starts from neutral atoms. Every run is a single point at a structure that r²SCAN relaxed in our DFT code, in a cell that a learned potential had quenched. A defect's structure is a minimum from a search about one site. It needn't be the lowest there, nor its charge the stable one. The cell has one defect for about 100 O, and a uniform background cancels any charge. Its O are matched to the perfect film's by the least movement, which also names any vacant site, and a distance from the defect is from the nearest of that site and its H. r²SCAN and LAK are meta-GGAs, and HSE06 is a screened hybrid. A shift is a core electron's binding energy, as XPS sees it, less its element's mean in the perfect cell. An initial-state shift has no hole, and is that of the depth of r²SCAN's 1s level, for the metals too. A shift with the hole comes from the cost in total energy of taking an electron from one atom's O 1s, In 3d, Ga 2p or Zn 2p shell and out of the cell, while the valence electrons relax, without spin, and the atoms and the other core electrons are held. That cost less the 1s level's depth is set against its mean over eight O, or two atoms of that metal, drawn at random from the perfect cell, and the difference is added to the initial-state shift. A defect's cell is aligned with the perfect one on the levels of the half of the atoms that lie furthest from the defect. The atoms described are any hydroxyl's O, the nearest metal to any H on metal and, where electrons are trapped, the nearby metal or pair of metals whose spheres gain most s electrons in r²SCAN. Beside an H, those must also match the metals that hold the electrons in our DFT code. If that leaves no O or no metal, the most changed one is added, which is that within 4 Å whose 1s level the defect moves most, up or down. In, Ga and Zn count as bonded to O within 2.65, 2.35 and 2.5 Å, and to H within 2.45, 2.2 and 2.25, and H to O within 1.3.", "film's_making": "The film is modelled by 7 cubic, periodic and stoichiometric cells of 156 atoms, with no surface and no hydrogen of their own. A learned potential cooled each from a melt, at 30 K/ps from 1,900 to 700 K, at no pressure. Most compositions were cooled more slowly, but those like this one then tend to crystallise. 1 more of this film's cells was dropped for beginning to crystallise. r²SCAN relaxed the cells to zero pressure, though a cube keeps a shear stress of about 1 GPa, and aged them: it put a vacancy (neutral, and +2) or a proton at each O, or a hydride beside each metal atom, relaxed, undid that and relaxed again, and kept any form that was over 0.04 eV lower with no O–O or metal–metal bond. A wider search can still find lower ones. A sputtered or ALD film isn't made so, and its structure may differ.", "known_errors": "An initial-state shift can have the wrong sign beside a defect: in our first 450 or so defects, r²SCAN's hole added 0.4 to 1.0 eV at a hydroxyl, and took 0.3 to 1.0 eV from a metal with trapped electrons, 0.2 ± 0.1 from a hydride's metal and 0.1 ± 0.2 from an O beside a vacancy. Beside a charged defect that was alone, with no free carriers, the shifts would be roughly 0.2 eV higher for each positive charge and lower for each negative one, which can be 100% of them, and that isn't added. The few drawn atoms leave the zero of the shifts with a hole unsure by about 0.04 eV, or 8% of a shift of 0.5 eV. In five defects' cells, a cutoff of 600 eV or four k-points moved r²SCAN's shifts by at most 0.01 eV, or 2% of their mean size. Between gases, such shifts were within about 5% of those of PySCF with all electrons, though each metal had only two or three gases. No larger cell was tried, and no second code has repeated a film.", "lab_check": "Against hydroxyls' measured O 1s shifts in eight crystalline hydroxides and oxyhydroxides, r²SCAN's were 14% (0.16 eV) off on average, mostly too small, which passes our bar of 25%. LAK's and HSE06's were 12% off. In amorphous InGaZnO₄, ZnGa₂O₄ and ZnAl₂O₄, seven separations of O 1s from a metal's line, less the same in that metal's own oxide, were 92% (0.23 eV) off in r²SCAN, which misses that bar, though the sources themselves scatter by 0.1 to 0.3 eV. The shifts of metal–metal bonds in GaSe and InSe had the right sign and were 33% too small, but are too few for a test. No shift at a vacancy or a hydride was checked.", "series": "XPS shifts: added H atoms in amorphous Ga–Zn oxide (Ga:Zn = 1:2)", "cell": {"name": "cell 5, site 138", "atoms_with_no_defect": "Ga24 Zn48 O84", "side_Å": 12.67, "film's_density_g/cm³": 5.14}, "charge": "−1", "hydrogen_is": "H on metal", "atoms_within_4_Å_of_the_defect_or_described_below,_by_their_numbers_in_this_cell,_xyz_in_Å": "H 156: 0.00 0.00 0.00; Zn 66: -0.26 0.66 1.38; O 153: -0.38 -2.41 -0.77; O 138: -0.43 2.71 0.37; Ga 9: 0.65 -1.80 -2.15; Zn 36: -0.52 1.15 -2.73; O 115: 1.37 0.76 2.63; O 151: 1.24 1.90 -2.18; Zn 27: 1.32 2.84 -0.52; O 130: -1.69 0.55 2.67; O 85: 2.36 -1.23 -1.81; O 112: -2.16 1.54 -1.90; Ga 7: -2.23 -2.53 -0.61; O 121: 0.17 -0.50 -3.39; O 86: -3.37 -1.17 -0.15; Zn 41: -3.45 0.61 -0.74; Zn 29: 2.35 0.43 -2.73; O 146: 2.95 2.20 0.39; Ga 2: -2.03 3.10 -0.50; Ga 0: 3.02 1.36 1.97", "about_this_form": ["This form came from a search for H on metal, which usually isn't the lowest at this charge: in r²SCAN a hydroxyl beside a metal–metal bond is often lower."], "atoms": [{"line": "O 1s of atom 138", "is": "the most changed O within 4 Å", "neighbours_(and_how_many_O_each_metal_has)": "Ga at 1.86 Å (5 O), Zn at 1.97 Å (4 O), Zn at 1.99 Å (4 O), Zn at 2.28 Å (3 O)", "from_the_defect_Å": 2.77, "in_the_perfect_film": "Ga at 1.90 Å (5 O), Zn at 1.96 Å (4 O), Zn at 2.02 Å (4 O), Zn at 2.12 Å (4 O)", "moved_from_there_Å": 0.12, "initial-state_shift_in_r²SCAN_eV": -0.06, "of_which_the_change_from_the_perfect_film_eV": -0.6, "shift_with_the_hole_eV": {"r²SCAN": -0.21, "LAK": -0.23, "HSE06": -0.23}}, {"line": "Zn 2p of atom 66", "is": "the nearest metal to an H on metal", "neighbours": "O at 1.92, 2.06 and 2.28 Å; H at 1.55 Å; nearest metal Zn at 3.26 Å", "from_the_defect_Å": 1.55, "in_the_perfect_film": "O at 1.88, 1.94, 1.96 and 2.26 Å; nearest metal Zn at 2.85 Å", "moved_from_there_Å": 0.78, "initial-state_shift_in_r²SCAN_eV": -0.1, "of_which_the_change_from_the_perfect_film_eV": -0.34, "shift_with_the_hole_eV": {"r²SCAN": -0.33, "LAK": -0.32, "HSE06": -0.42}}], "other_atoms_within_4_Å": {"columns": "the atom (and its neighbours), its distance from the defect in Å, its initial-state shift in r²SCAN, and the change in that from the perfect film, in eV", "rows": ["O 153 (Ga2Zn) 2.56 -0.06 -0.19", "Ga 9 (4 O) 2.88 -0.23 -0.03", "Zn 36 (4 O) 3.01 -0.32 -0.13", "O 115 (GaZn3) 3.06 -0.12 -0.31", "O 151 (Zn4) 3.14 -0.18 -0.12", "Zn 27 (4 O) 3.18 -0.41 -0.28", "O 130 (Zn3) 3.21 -0.57 -0.32", "O 85 (GaZn2) 3.22 -0.08 -0.04", "O 112 (GaZn3) 3.26 0.05 -0.14", "Ga 7 (4 O) 3.43 0.23 0.00", "O 121 (GaZn3) 3.43 -0.27 -0.10", "O 86 (Ga2Zn) 3.57 0.70 -0.02", "Zn 41 (4 O) 3.58 0.21 -0.05", "Zn 29 (4 O) 3.62 -0.06 -0.04", "O 146 (GaZn2) 3.70 0.24 -0.12", "Ga 2 (5 O) 3.73 0.23 -0.20", "Ga 0 (4 O) 3.85 -0.06 -0.16"]}, "initial-state_shifts_in_r²SCAN_of_the_cell's_84_O": {"mean_change_from_the_perfect_film_of_the_10_within_4_Å_eV": -0.2, "greatest_eV": {"here": 0.78, "at_the_same_sites_in_the_perfect_film": 0.82}, "number_over_+0.8_eV": {"here": 0, "at_the_same_sites_in_the_perfect_film": 1}}, "rough_addition_to_the_shifts_beside_the_defect_if_it_were_alone,_with_no_background_or_free_carriers,_as_a_point_charge_in_the_film's_calculated_static_permittivity_eV": -0.25, "mean_seconds_for_one_hole_on_16_vCPUs,_with_the_last_two_starting_from_r²SCAN's_orbitals": {"the start in PBEsol": 177, "r²SCAN": 208, "LAK": 202, "HSE06": 1961}, "run_times": ["r²SCAN ground state, with core levels and field gradients, in VASP, 2 runs (156 to 157 atoms): 361 to 606 s each on 16 vCPUs (AMD EPYC, Intel Xeon).", "single points with a core hole in r²SCAN, then LAK, then HSE06, in VASP, 2 runs (157 atoms): 2,265 to 2,834 s each on 16 vCPUs (AMD EPYC, Intel Xeon).", "LAK ground state, with core levels and field gradients, in VASP (157 atoms): 551 s on 16 vCPUs (AMD EPYC).", "HSE06 ground state, with core levels and field gradients, in VASP (157 atoms): 3,277 s on 16 vCPUs (AMD EPYC)."]}